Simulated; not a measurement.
{"formula": "Mn2TiGe", "space_group": "Fm-3m", "property": "plasma frequency and Fermi velocity", "method": {"name": "r²SCAN", "program": "The DFT code and BoltzTraP2 26.3.1", "known_error": "In our tests on 28 metals, its plasma frequencies missed the measured ones by 13% in the median and were mostly too high, most of all in the magnets Fe and FeSn, at 1.7 and 2.6 times the measured."}, "notes": ["BoltzTraP2 interpolated the bands from 286 irreducible k-points. The sums over the Fermi surface are at 300 K, without spin–orbit coupling. The plasma frequency is Drude's, unscreened. All electrons are taken to have one mean free path λ, which isn't calculated. Correlations that make electrons heavier are left out.", "These are the figures of the magnetic order that is given, and can change much with that order.", "The remaining notes are on the crystal's structure and ground state.", "r²SCAN can give a metal moments that are too large, or that the real one lacks, and can choose the wrong order.", "r²SCAN's large moments on Mn made several metals' volumes over 5% too large in our tests."], "structure": {"cell": {"a": 6.075}, "sites": [["Mn", "8c", 0.25, 0.25, 0.25], ["Ti", "4a", 0, 0, 0], ["Ge", "4b", 0.5, 0.5, 0.5]], "relaxed_in": "r²SCAN", "starting_structure": "a calculated one from the Alexandria database"}, "values": {"plasma_frequency_eV": 4.18, "rms_fermi_velocity_1e5_m_per_s": 4.03, "resistivity_times_mean_free_path_1e-16_ohm_m2": 12.3, "spin_polarisation_of_current_percent": 35}, "ground_state": {"method": "r²SCAN", "program": "dft", "energy_above_hull_meV_per_atom": 160, "magnetic_order": "ferrimagnetic"}, "notes_on_the_results": {"notes": ["The mean plasma frequency is 3.43 eV for the majority spin and 2.39 eV for the minority spin, which add in squares. In these sums the two spins have 0.24 and 0.34 states per eV and atom, with root-mean-square velocities of 5.16 and 3.00 × 10⁵ m/s. With one relaxation time, the current's spin polarisation is 35%, in favour of the majority spin."]}, "run_times": {"this_property": ["r²SCAN single point with band energies, 5 runs (4 atoms, 16×16×16 k-mesh, spin-polarised): from 14 s (bands at 286 k-points) to 36 s (bands at 120 k-points) on 4 vCPUs, summing to 1.9 min.", "BoltzTraP2, band interpolation and Boltzmann transport, 3 runs (4 atoms): from 8 s (6 bands, 56 irreducible k-points) to 10 s (7 bands, 286 irreducible k-points) on 4 vCPUs (Intel Xeon), summing to 26 s.", "Together these used 9.5 vCPU-minutes."]}}